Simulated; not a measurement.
{"formula": "Mn2ZnN", "space_group": "C2/m", "property": "orbital make-up of the electronic states", "method": {"name": "r²SCAN, with Löwdin's projections of the states", "program": "our DFT code", "known_error": "In our tests on 61 crystals, our DFT code and VASP agreed within 0.05 eV on a centre and 1 point on a share nine times in ten, but another choice of orbitals often changes a share by 10 to 60% of itself, and typically moves a centre by 0.1 eV, or by 0.3 for an early metal's d and 0.7 for a metal's p."}, "notes": ["Our DFT code projects the states on free atoms' orbitals, made orthogonal by Löwdin's method, and our own script averages over energy, so counts and shares are approximate.", "A shell's centre is the mean energy of the middle 80% of its filled states, over all its element's atoms, and its marks are the means around their 10% and 90% points. Its count includes its share of the bonds, so a formally empty shell has one too.", "What a shell has below the lowest energy that is counted, as in the 2s bands of N, O and F, is left out, so its count can be short.", "In our tests against measurement (in arXiv:1505.05245 and arXiv:2007.11150), r²SCAN put the d states of Zn and Cd 1.6 to 3.2 eV too high.", "Energies are from the Fermi level, and states are counted down to −12 eV, or −17 for Zn 3d. A shell may have gaps between its marks, so its centre is a mean and needn't be a level. Weight in a distant band can pull a mark far out, and the centre too.", "Densities of states are of both spins, and are converged to about 5%, except beside narrow peaks and in dips. Those at the Fermi level are averaged over about 0.1 eV, so beside a steep edge they take in its tail.", "The rest of the states lies in shells that aren't named, such as most elements' outer s, or in no orbital, as between the atoms. Most metals' empty p shells aren't projected on, so their neighbours' counts and shares take in part of that weight.", "The remaining notes are on the crystal's structure and ground state.", "r²SCAN can give a metal moments that are too large, or that the real one lacks, and can choose the wrong order.", "r²SCAN's large moments on Mn made several metals' volumes over 5% too large in our tests."], "caution": "The crystal's structure or ground state is in some doubt; see the notes after the results.", "structure": {"cell": {"a": 4.843, "b": 2.997, "c": 6.767, "beta": 104.31}, "sites": [["Mn", "4i", 0.2275, 0, 0.6761], ["Zn", "2a", 0, 0, 0], ["N", "2d", 0, 0.5, 0.5]], "relaxed_in": "r²SCAN", "starting_structure": "a calculated one from the Alexandria database"}, "values": {"filled_shells": {"Mn 3d": {"electrons_per_atom": 5.5, "centre_eV": -3.46, "lower_mark_eV": -6.4, "upper_mark_eV": -1.4}, "Zn 3d": {"electrons_per_atom": 10.0, "centre_eV": -7.81, "lower_mark_eV": -8.2, "upper_mark_eV": -7.4}, "N 2p": {"electrons_per_atom": 4.4, "centre_eV": -5.73, "lower_mark_eV": -7.8, "upper_mark_eV": -1.9}}, "states_at_the_fermi_level_per_eV_per_atom": 0.2, "mean_states_per_eV_per_atom_in_ranges_from_the_fermi_level": {"−1.5 to 0 eV": 0.33, "−0.3 to 0 eV": 0.19, "0 to 0.3 eV": 0.3, "0 to 1.5 eV": 0.69}, "shares_at_the_fermi_level_percent": {"Mn 3d": 59, "N 2p": 9, "Zn 3d": 1, "the rest": 32}, "states_at_the_fermi_level_per_eV_per_atom_of_its_element": {"Mn 3d": 0.24, "Zn 3d": 0.005, "N 2p": 0.073}}, "ground_state": {"method": "r²SCAN", "program": "our DFT code", "energy_above_hull_meV_per_atom": 24, "magnetic_order": "antiferromagnetic"}, "notes_on_the_results": {"notes": ["Within 1.5 eV of the Fermi level the density of states, per eV and atom and averaged over about 0.1 eV, is highest (1.27) at +1.10 eV. Within 1.5 eV of the Fermi level it is lowest (0.18) at −0.10 eV.", "The remaining notes are on the crystal's structure and ground state.", "The crystal's relaxation began in space group R-3m with 4 atoms in the primitive cell, and didn't keep that symmetry.", "Another structure of this formula, one from OQMD in space group Cmcm, lies 7 meV per atom below the crystal."]}, "run_times": {"this_property": ["Our DFT code, r²SCAN single point with density of states (8 atoms, 576 k-points, 3,080-point k-mesh for the density of states, spin-polarised): 38 s on 16 vCPUs (AMD EPYC)."]}}